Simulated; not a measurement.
{"formula": "MgTi2In3", "space_group": "P4/mmm", "property": "electric field gradients and quadrupole couplings", "method": {"name": "r²SCAN", "program": "dft", "known_error": "In our tests on 74 crystals, none a known magnet or with a U, 83 quadrupole couplings lay typically 10% from the measured ones, but small ones can be far off, and in four salts with nearly degenerate d orbitals Fe's Mössbauer splittings were mostly 1.6 to 3 times too large."}, "notes": ["The gradients are for atoms at rest. Vzz is the tensor's principal value of largest size. A coupling is the size of eQVzz/h, for the isotope's tabulated quadrupole moment Q (Stone, IAEA, INDC(NDS)-0833, 2021). A site's number counts its element's sites in the structure's order.", "Spin–orbit coupling is left out, which can move the gradients at and beside In. In our tests it moved some heavy elements' by next to nothing, and Bi's in Bi₂Se₃ by over half.", "The gradients are those of the magnetic state, whose order, uneven filling of the orbitals or slight distortion can give a site a gradient or an asymmetry that the structure's symmetry forbids. Where it makes a site's atoms differ, the largest is given. An NQR line leaves out the hyperfine field of that order, which would split it."], "caution": "Some of these results are doubtful; see the notes after them.", "values": {"sites": {"Mg": {"Vzz_1e21_V_per_m2": 0.08, "asymmetry": 0.0, "isotope": "25Mg", "quadrupole_coupling_size_MHz": 0.37, "highest_NQR_line_MHz": 0.111}, "Ti": {"Vzz_1e21_V_per_m2": 3.43, "asymmetry": 0.0, "isotope": "49Ti", "quadrupole_coupling_size_MHz": 20.5, "highest_NQR_line_MHz": 4.4}, "In1": {"Vzz_1e21_V_per_m2": -12.5, "asymmetry": 0.0, "Vzz_axis": "along c", "isotope": "115In", "quadrupole_coupling_size_MHz": 233, "highest_NQR_line_MHz": 38.8}, "In2": {"Vzz_1e21_V_per_m2": -8.56, "asymmetry": 0.0, "Vzz_axis": "along c", "isotope": "115In", "quadrupole_coupling_size_MHz": 160, "highest_NQR_line_MHz": 26.6}}}, "structure": {"cell": {"a": 3.04, "c": 13.005}, "sites": [["Mg", "1a", 0, 0, 0], ["Ti", "2g", 0, 0, 0.3404], ["In", "1d", 0.5, 0.5, 0.5], ["In", "2h", 0.5, 0.5, 0.1782]], "relaxed_in": "r²SCAN", "starting_structure": "a calculated one from the Alexandria database"}, "ground_state": {"method": "r²SCAN", "program": "dft", "energy_above_hull_meV_per_atom": 44, "magnetic_order": "antiferromagnetic"}, "notes_on_the_results": {"notes": ["By Löwdin's projections, In1's p orbital along the axis of Vzz holds 1.02 electrons, and the two across it 0.77 each on average; In2's p orbital along the axis of Vzz holds 1.13 electrons, and the two across it 0.80 each on average. These counts move charge from anions to cations, so they compare only between sites with like neighbours, and to about 0.03 electron. In our tests such counts followed large changes of a gradient, but not always those of about 10%.", "At Mg and Ti, a coarser mesh of k-points may change the gradient by up to a quarter, or by 0.04 × 10²¹ V/m² where it is small.", "The remaining notes are on the crystal's structure and ground state.", "Only some starts reach its moments, and DFT often gives such a metal moments that the real one lacks, so this one's may not be real."]}, "run_times": {"this_property": ["r²SCAN single point with electric field gradients, 2 runs (6 atoms, spin-polarised): 47 s (1,536 k-points) and 84 s (3,200 k-points) on 16 vCPUs (AMD EPYC).", "r²SCAN single point (6 atoms, 768 k-points, spin-polarised): 96 s on 4 vCPUs (AMD EPYC).", "Together these used 41 vCPU-minutes."]}}